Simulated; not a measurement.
{"formula": "SrZrRh2", "space_group": "P4/mmm", "property": "relaxed structure and formation energy", "method": {"name": "r²SCAN", "program": "dft", "known_error": "On alloys and other crystals with few anions or none in our tests, it missed measured formation enthalpies by 0.05 eV per atom and volumes by 1.5% on average. Its competing phases and elements may have used any of our builds. Put on one zero, their energies agreed within 0.13 meV per atom in nine of ten, but about one magnetic run in fifty ended in another state."}, "notes": ["A learned potential took the relaxation's first steps, and DFT finished it. No distortion of lower symmetry was looked for, except any that an order of spins or orbitals brings, so the crystal may be unstable against one.", "The hull is built from a list of measured and predicted phases of these elements, in the same method. Most of those were relaxed by a learned potential and then loosely by DFT, which in a few left the potential's cell as it was.", "In our tests the cohesive energies of 22 transition metals missed by 0.4 eV per atom on average, and a compound carries its elements' errors in proportion.", "The states at the Fermi level are averaged over about 0.1 eV.", "Our list of phases has no other structure of this formula, so none was compared."], "values": {"formation_energy_eV_per_atom": -0.592, "energy_above_hull_meV_per_atom": 48, "cohesive_energy_eV_per_atom": 5.18, "band_gap_eV": 0.0, "states_at_fermi_level_per_eV_per_atom": 0.33, "unenhanced_sommerfeld_coefficient_mJ_per_K2_per_mol_of_atoms": 0.79, "density_g_per_cm3": 7.87, "volume_Å3_per_atom": 20.3, "magnetic_order": "none", "dimensions_of_bonding": 3, "is_polar": false, "nearest_neighbours_Å": {"Zr–Rh": 2.77, "Sr–Rh": 3.23}, "neighbours": {"Sr": "8 Rh at 3.23 Å and 4 Sr at 3.31 Å", "Zr": "8 Rh at 2.77 Å and 4 Zr at 3.31 Å", "Rh": "4 Zr at 2.77 Å, 5 Rh (1 at 2.97 and 4 at 3.31 Å) and 4 Sr at 3.23 Å"}, "shortest_distances_of_other_pairs_Å": {"Sr–Zr": 3.7}, "lowest_mixture_of_other_formulas": [{"formula": "Zr3Rh5", "space_group": "Cmcm", "share_of_atoms": 0.583, "formation_energy_eV_per_atom": -0.865, "structure_is_from": "the Materials Project"}, {"formula": "Sr6Rh", "space_group": "Pnma", "share_of_atoms": 0.292, "formation_energy_eV_per_atom": -0.149, "structure_is_from": "Alexandria"}, {"formula": "ZrRh3", "space_group": "Pm-3m", "share_of_atoms": 0.125, "formation_energy_eV_per_atom": -0.74, "structure_is_from": "the Materials Project"}], "energy_above_that_mixture_meV_per_atom": 48}, "structure": {"cell": {"a": 3.313, "c": 7.4}, "sites": [["Sr", "1a", 0, 0, 0], ["Zr", "1b", 0, 0, 0.5], ["Rh", "2h", 0.5, 0.5, 0.2996]], "relaxed_in": "r²SCAN", "before_relaxation": {"source": "a calculated one from the Alexandria database", "space_group": "P4/mmm", "cell": {"a": 3.341, "c": 7.423}, "sites": [["Sr", "1a", 0, 0, 0], ["Zr", "1b", 0, 0, 0.5], ["Rh", "2h", 0.5, 0.5, 0.2978]]}}, "notes_on_the_results": {"notes": ["The formation energy is relative to fcc Sr (ferromagnetic in r²SCAN, unlike the real metal; the moments lower that metal by about 8 meV per Sr atom), ω-Zr (lower in r²SCAN than its usual form) and fcc Rh.", "No lower state came from starting with parallel spins."]}, "run_times": {"relaxation_and_ground_state": ["The learned potential PET-MAD, first guess at the structure, which DFT may not use (4 atoms): 12 s on 4 vCPUs (AMD EPYC).", "r²SCAN single point, 4 runs (4 atoms): from 4 s (100 k-points, spin-polarised) to 6 s (384 k-points, spin-polarised, light settings) on 4 vCPUs (AMD EPYC), summing to 20 s.", "r²SCAN relaxation (4 atoms, 486 k-points, 5 steps): 7 s on 4 vCPUs (AMD EPYC).", "r²SCAN relaxation (4 atoms, 2,700 k-points, 5 steps): 10 s on 16 vCPUs (AMD EPYC).", "r²SCAN single point with band energies (4 atoms, 576 k-points, bands at 228 k-points): 14 s on 4 vCPUs (AMD EPYC).", "Together these used 6.2 vCPU-minutes."]}}